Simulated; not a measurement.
{"formula": "Sm3AlC", "space_group": "Pm-3m", "property": "Bader charges", "method": {"name": "r²SCAN, with Bader's analysis of the density", "program": "our DFT code", "known_error": "In our tests on ten compounds of lanthanides with 4f in the core, our DFT code's charge on the lanthanide was 0.03 to 0.08 e higher than VASP's, and no other element's differed by more."}, "notes": ["A Bader charge is not an oxidation state: in a salt it's usually smaller, and in an alloy it also counts how the atoms share the space.", "Our own script averages the atoms' charges, and gives any maximum of the density on a bond between two like atoms of a non-metal or metalloid to those atoms.", "Electrons between the atoms, as in an electride, count as an atom's unless the density has a maximum there.", "The remaining notes are on the crystal's structure and ground state.", "Sm is calculated as trivalent, with its 4f electrons held in the core, so their moment and levels are left out. Its PAW file is pslibrary's, regenerated with an added f projector that was set by agreement with VASP."], "structure": {"cell": {"a": 5.013}, "sites": [["Sm", "3c", 0, 0.5, 0.5], ["Al", "1a", 0, 0, 0], ["C", "1b", 0.5, 0.5, 0.5]], "relaxed_in": "r²SCAN", "starting_structure": "a calculated one from the Materials Project"}, "values": {"mean_charges_e": {"Sm": 1.37, "Al": -2.02, "C": -2.09}, "mean_basin_volumes_Å3": {"Sm": 21.7, "Al": 43.3, "C": 17.7}}, "ground_state": {"method": "r²SCAN", "program": "our DFT code", "energy_above_hull_meV_per_atom": 0, "magnetic_order_without_4f_moments": "none"}, "run_times": {"this_property": ["Our DFT code, r²SCAN single point with Bader charges (5 atoms, 686 k-points): 7 s on 4 vCPUs (AMD EPYC)."]}}